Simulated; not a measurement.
{"material": "amorphous Si₅₀Mg₃₂B₁₈ oxynitride with 6% N", "family": "silicate glasses and oxynitrides", "design": {"base": "Si", "second": "B", "second_percent": 18, "third": "Mg", "third_percent": 32, "fourth": null, "fourth_percent": 0, "nitrogen": 6}, "nominal_atomic_percent": {"B": 7.08, "Mg": 12.58, "N": 3.64, "O": 57.05, "Si": 19.66}, "method": "The learned potential PET-MAD-S 1.6 cooled 6 melts of about 99 atoms (starting temperature 3900 to 4400 K) at 110 to 120 K/ps, with its pressure corrected to DFT's, to 45% of their starting temperature, and then to 300 K in a few ps. r²SCAN+rVV10 then relaxed each glass's atoms and volume at 0 K. Springs kept the hot anions from pairing. So fast a quench leaves more disorder than a real glass has, and the composition may really crystallise or unmix. VASP then calculated the cells in r²SCAN+rVV10 at one k-point, without spin. A cell counts as relaxed if no force is over 0.15 eV/Å. A learned potential proposes how the ions follow a strain or a field, and directions in which it slides are pinned. That can leave one cell's modulus a fifth too high. The moduli are Voigt's averages, an upper bound. Neighbours are counted within 1.32 times the cation's usual distance to its three nearest anions, and their means are over the cations. The mean bond length averages each kind of bond's median. The formation energy is from the elements' crystals and molecules, whose runs had their own cutoff and k-meshes, with no correction. The electrons' responses are plain r²SCAN's. The spectrum is of independent electrons on a finer mesh, with the empty bands raised by HSE06's shift. Tauc's line is fitted where α is 30,000 to 200,000 per cm, and no gap is given where it ends well below the cells' lowest transitions. The index is at 633 nm, from ε∞ in a finite field, with that spectrum's dispersion.", "check_against_measurements": {"summary": "Against measurements on dense films and bulk glasses of oxides and oxynitrides, this method's mean error, and its root-mean-square error in a change, were: density 1% low and 5% (45 cases); Young's modulus 18% low and 21% (29 cases); index 1% high and 3% (34 cases); dielectric constant κ 3% low and 37% (76 cases); Tauc gap 13% low and 23% (31 cases, and 1 with no value). Over amorphous materials of all sorts, they were 1% high and 2% for 50 bond lengths, and 1% high and 13% for 53 coordination numbers. No formation energy or thermal conductivity was compared.", "properties": {"density": {"bar": "met", "least_change_taken_as_resolved": "12%"}, "Young's modulus": {"bar": "missed, with an error in a change of 21% (23% among films), against a bar of 11% and 64% for predicting no change", "least_change_taken_as_resolved": "26%"}, "refractive index": {"bar": "missed, with an error in a change of 4.1% among films, against a bar of 3.5% and 19% for predicting no change", "least_change_taken_as_resolved": "7%"}, "dielectric constant κ": {"bar": "missed, with an error in a change of 37% (45% among films), against a bar of 15% and 90% for predicting no change", "least_change_taken_as_resolved": "57%"}, "Tauc gap": {"bar": "missed, with an error in a change of 23%, against a bar of 9% and 39% for predicting no change", "least_change_taken_as_resolved": "26%"}, "mean bond length": {"bar": "missed, with an error in a change of 2.7% among films, against a bar of 2% and 22% for predicting no change", "least_change_taken_as_resolved": "4%"}, "mean coordination number": {"bar": "missed, with an error in a change of 13% (15% among films), against a bar of 10% and 69% for predicting no change", "least_change_taken_as_resolved": "17%"}}}, "density_g_per_cm3": {"mean": 2.574, "standard_error": 0.035, "cells": 6}, "youngs_modulus_gpa": {"mean": 80.403, "standard_error": 3.42, "cells": 6}, "refractive_index": {"mean": 1.569, "standard_error": 0.007, "cells": 4}, "static_dielectric_constant": {"mean": 6.005, "standard_error": 0.179, "cells": 4}, "tauc_gap_ev": {"mean": 6.164, "standard_error": 0.056, "cells": 4}, "mean_coordination": {"mean": 4.068, "standard_error": 0.037, "cells": 6}, "mean_bond_length_angstrom": {"mean": 1.75, "standard_error": 0.007, "cells": 6}, "formation_energy_ev_per_atom": {"mean": -2.759, "standard_error": 0.013, "cells": 6}, "reuss_lower_bound_on_youngs_modulus_gpa": 72.876, "neighbours": {"B": {"N": {"number": 0.19, "median_distance_angstrom": 1.479}, "O": {"number": 2.857, "median_distance_angstrom": 1.383}}, "Mg": {"N": {"number": 0.213, "median_distance_angstrom": 2.103}, "O": {"number": 4.52, "median_distance_angstrom": 2.027}}, "N": {"B": {"number": 0.364, "median_distance_angstrom": 1.479}, "Mg": {"number": 0.727, "median_distance_angstrom": 2.103}, "Si": {"number": 2.045, "median_distance_angstrom": 1.706}}, "O": {"B": {"number": 0.354, "median_distance_angstrom": 1.383}, "Mg": {"number": 1.0, "median_distance_angstrom": 2.027}, "Si": {"number": 1.251, "median_distance_angstrom": 1.628}}, "Si": {"N": {"number": 0.385, "median_distance_angstrom": 1.706}, "O": {"number": 3.624, "median_distance_angstrom": 1.628}}}, "spectrum": {"note": "Near and below the gap it includes the defect states that so fast a quench leaves.", "photon_energy_ev": [5.2, 5.7, 6.2, 6.7, 7.2, 7.7, 8.2, 8.7, 9.2], "epsilon_2": [0.004, 0.012, 0.037, 0.091, 0.18, 0.342, 0.573, 0.818, 1.157]}, "notes_on_the_results": {"remarks": ["HSE06's highest filled and lowest empty levels at Γ, which may be a defect's, lie 5.39, 4.82, 4.85, 5.42 eV apart in the cells. It puts the six levels on each side of the gap 1.08 eV further apart, on average, than r²SCAN does.", "Tauc's line is fitted to the cells' mean r²SCAN spectrum of independent electrons, raised by that much, where α is 30,000 to 200,000 cm⁻¹. α first reaches 10,000 cm⁻¹ at 6.50 eV and 100,000 cm⁻¹ at 7.95 eV.", "The cells' own indices are 1.566, 1.561, 1.589, 1.558, and those cells' mean density is 2.530 g/cm³."]}, "run_times": ["melt and quench on the learned potential PET-MAD-S 1.6 (with VASP's single points, to correct its pressure), 6 runs (97 to 104 atoms): 5,270 to 7,382 s each on 4 vCPUs (AMD EPYC).", "r²SCAN+rVV10 relaxation in VASP, 6 runs (97 to 104 atoms): 230 to 610 s each on 16 vCPUs (AMD EPYC).", "r²SCAN response to a field in VASP, 4 runs (97 to 99 atoms): 897 to 1,469 s each on 16 vCPUs (AMD EPYC).", "r²SCAN+rVV10 force constants in VASP, 4 runs (97 to 99 atoms): 308 to 600 s each on 16 vCPUs (AMD EPYC, Intel Xeon).", "r²SCAN+rVV10 elastic constants in VASP, 6 runs (97 to 104 atoms): 604 to 1,084 s each on 16 vCPUs (AMD EPYC, Intel Xeon).", "HSE06 levels in VASP, 4 runs (97 to 99 atoms): 82 to 151 s each on 16 vCPUs (AMD EPYC, Intel Xeon).", "r²SCAN optical spectrum in VASP, 4 runs (97 to 99 atoms): 437 to 577 s each on 16 vCPUs (AMD EPYC).", "r²SCAN response to a field in VASP (again, by damped steps, as the Born charges had missed their sum rule) (99 atoms): 2,113 s on 16 vCPUs (AMD EPYC)."]}